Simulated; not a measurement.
{"formula": "Sc2Mg2CuAu2Zn", "space_group": "P-4m2", "property": "plasma frequency and Fermi velocity", "method": {"name": "r²SCAN", "program": "The DFT code and BoltzTraP2 26.3.1", "known_error": "In our tests on 28 metals, its plasma frequencies missed the measured ones by 13% in the median and were mostly too high, most of all in the magnets Fe and FeSn, at 1.7 and 2.6 times the measured."}, "notes": ["BoltzTraP2 interpolated the bands from 356 irreducible k-points. The sums over the Fermi surface are at 300 K, without spin–orbit coupling. The plasma frequency is Drude's, unscreened. All electrons are taken to have one mean free path λ, which isn't calculated. Correlations that make electrons heavier are left out."], "structure": {"cell": {"a": 4.621, "c": 6.576}, "sites": [["Sc", "2g", 0, 0.5, 0.245], ["Mg", "2g", 0, 0.5, 0.7536], ["Cu", "1a", 0, 0, 0], ["Au", "1b", 0.5, 0.5, 0], ["Au", "1d", 0, 0, 0.5], ["Zn", "1c", 0.5, 0.5, 0.5]], "relaxed_in": "r²SCAN", "starting_structure": "a calculated one from the Open Quantum Materials Database"}, "values": {"plasma_frequency_eV": 5.27, "rms_fermi_velocity_1e5_m_per_s": 5.93, "resistivity_times_mean_free_path_1e-16_ohm_m2": 11.2, "lowest_plasma_frequency_eV": 5.17, "highest_plasma_frequency_eV": 5.32, "resistivity_times_mean_free_path_along_best_axis_1e-16_ohm_m2": 10.9, "resistivity_times_mean_free_path_along_worst_axis_1e-16_ohm_m2": 11.7}, "ground_state": {"method": "r²SCAN", "program": "dft", "energy_above_hull_meV_per_atom": 17, "magnetic_order": "none"}, "notes_on_the_results": {"notes": ["The plasma frequency is 5.32 eV in the ab plane and 5.17 along c, with a root mean square of 5.27. On their own k-mesh, these sums have 0.53 states per eV and atom at the Fermi level.", "The resistivity times λ is 10.9 × 10⁻¹⁶ Ω m² in the ab plane and 11.7 along c, with a harmonic mean of 11.2."]}, "run_times": {"this_property": ["r²SCAN single point with band energies, 2 runs (8 atoms, 288 k-points): 18 s (bands at 60 k-points) and 27 s (bands at 144 k-points) on 4 vCPUs (AMD EPYC).", "r²SCAN single point with band energies, 3 runs (8 atoms, 288 k-points): from 13 s (bands at 356 k-points) to 22 s (bands at 320 k-points) on 16 vCPUs (AMD EPYC), summing to 56 s.", "BoltzTraP2, band interpolation and Boltzmann transport, 3 runs (8 atoms, 6 bands): from 6 s (60 irreducible k-points) to 6 s (356 irreducible k-points) on 4 vCPUs (AMD EPYC), summing to 18 s.", "Together these used 19 vCPU-minutes."]}}